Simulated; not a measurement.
{"formula": "YMoN3", "space_group": "Cmcm", "property": "relaxed structure and formation energy", "method": {"name": "r²SCAN", "program": "dft", "known_error": "On compounds other than oxides and halides in our tests, it missed measured formation enthalpies by 0.06 eV per atom and volumes by 1.6% on average. Its competing phases and elements may have used any of our builds. Put on one zero, their energies agreed within 0.13 meV per atom in nine of ten, but about one magnetic run in fifty ended in another state."}, "notes": ["A learned potential took the relaxation's first steps, and DFT finished it. No distortion of lower symmetry was looked for, except any that an order of spins or orbitals brings, so the crystal may be unstable against one.", "The hull is built from a list of measured and predicted phases of these elements, in the same method. Most of those were relaxed by a learned potential and then loosely by DFT, which in a few left the potential's cell as it was.", "In our tests the cohesive energies of 22 transition metals missed by 0.4 eV per atom on average, and a compound carries its elements' errors in proportion.", "A label such as N1 counts that element's sites, in the structure's order.", "The formation energy is relative to hcp Y (ferromagnetic in r²SCAN, unlike the real metal; the moments lower that metal by about 40 meV per Y atom), bcc Mo and N₂ molecules."], "values": {"formation_energy_eV_per_atom": -1.1, "energy_above_hull_meV_per_atom": 16, "cohesive_energy_eV_per_atom": 5.92, "band_gap_eV": 0.94, "gap_is_direct": false, "least_direct_gap_eV": 1.16, "density_g_per_cm3": 5.57, "volume_Å3_per_atom": 13.54, "magnetic_order": "none", "dimensions_of_bonding": 3, "is_polar": false, "nearest_neighbours_Å": {"Mo–N": 1.81, "Y–N": 2.38}, "neighbours": {"Y": "7 N (4 at 2.38, 1 at 2.46 and 2 at 2.47 Å), 1 Mo at 3.20 Å and 2 Y at 3.43 Å", "Mo": "4 N (2 at 1.81 and 2 at 1.93 Å) and 1 Y at 3.20 Å [MoN₄ tetrahedron, angles 100 to 125°]", "N1": "2 Mo at 1.93 Å (125° apart) and 1 Y at 2.46 Å", "N2": "1 Mo at 1.81 Å and 3 Y (2 at 2.38 and 1 at 2.47 Å)"}, "shortest_distances_of_other_pairs_Å": {"Mo–Mo": 3.43}, "lowest_mixture_of_other_formulas": [{"formula": "YMoN2", "space_group": "Pnma", "share_of_atoms": 0.8, "formation_energy_eV_per_atom": -1.312, "structure_is_from": "Alexandria"}, {"formula": "N2", "space_group": "Pa-3", "share_of_atoms": 0.2, "formation_energy_eV_per_atom": -0.016, "structure_is_from": "the Materials Project"}], "energy_above_that_mixture_meV_per_atom": -47}, "structure": {"cell": {"a": 3.435, "b": 13.099, "c": 6.018}, "sites": [["Y", "4c", 0, 0.1839, 0.25], ["Mo", "4c", 0, 0.4283, 0.25], ["N", "4c", 0, 0.9964, 0.25], ["N", "8f", 0, 0.3401, 0.0191]], "relaxed_in": "r²SCAN", "before_relaxation": {"source": "a calculated one from the Alexandria database", "space_group": "Cmcm", "cell": {"a": 3.465, "b": 13.188, "c": 6.062}, "sites": [["Y", "4c", 0, 0.1847, 0.25], ["Mo", "4c", 0, 0.4286, 0.25], ["N", "4c", 0, 0.9966, 0.25], ["N", "8f", 0, 0.3396, 0.0183]]}}, "notes_on_the_results": {"notes": ["Through its 7 N, Y shares edges with 6 Y and 1 Mo, and corners with 6 Mo. Through its 4 N, Mo shares an edge with 1 Y, and corners with 6 Y and 2 Mo (Mo–N–Mo 125°).", "The crystal lies 16 meV per atom above another structure of this formula, one from the Materials Project in space group C2/c. That structure has a formation energy of −1.115 eV per atom and 15.0 Å³ per atom, and is listed with 20 atoms in its primitive cell. On its own mesh of k-points, that structure's gap is 2.3 eV in r²SCAN.", "No moments survive from a start with parallel spins.", "The band gap is indirect, from Γ to the zone-boundary point k = (0.5, 0.5, 0). The least direct gap lies at the zone-boundary point k = (0, 1, 0). Here k is in the reciprocal axes of the conventional cell.", "At its size, the gap in r²SCAN is typically 20 to 40% too narrow, by our tests, and can be under half the real one."]}, "run_times": {"relaxation_and_ground_state": ["The learned potential PET-MAD, first guess at the structure, which DFT may not use (10 atoms): 11 s on 4 vCPUs (Intel Xeon).", "r²SCAN single point, 2 runs (10 atoms): 11 s (270 k-points) and 12 s (80 k-points, spin-polarised) on 4 vCPUs (AMD EPYC).", "r²SCAN relaxation (10 atoms, 160 k-points, 6 steps): 16 s on 4 vCPUs (AMD EPYC).", "r²SCAN single point with band energies (10 atoms, 162 k-points, bands at 176 k-points): 13 s on 16 vCPUs (AMD EPYC).", "r²SCAN single point with band energies (10 atoms, 162 k-points, bands at 29 k-points): 12 s on 4 vCPUs (AMD EPYC).", "Together these used 7.6 vCPU-minutes."]}}